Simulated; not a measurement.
{"formula": "Ag5AuZn2", "space_group": "Pbam", "property": "orbital make-up of the electronic states", "method": {"name": "r²SCAN, with Löwdin's projections of the states", "program": "our DFT code", "known_error": "In our tests on 61 crystals, our DFT code and VASP agreed within 0.05 eV on a centre and 1 point on a share nine times in ten, but another choice of orbitals often changes a share by 10 to 60% of itself, and typically moves a centre by 0.1 eV, or by 0.3 for an early metal's d and 0.7 for a metal's p."}, "notes": ["Our DFT code projects the states on free atoms' orbitals, made orthogonal by Löwdin's method, and our own script averages over energy, so counts and shares are approximate.", "A shell's centre is the mean energy of the middle 80% of its filled states, over all its element's atoms, and its marks are the means around their 10% and 90% points. Its count includes its share of the bonds, so a formally empty shell has one too.", "In our tests against measurement (in arXiv:1505.05245 and arXiv:2007.11150), r²SCAN put the d states of Zn and Cd 1.6 to 3.2 eV too high.", "Energies are from the Fermi level, and states are counted down to −12 eV, or −17 for Zn 3d. A shell may have gaps between its marks, so its centre is a mean and needn't be a level. Weight in a distant band can pull a mark far out, and the centre too.", "Densities of states are of both spins, and are converged to about 5%, except beside narrow peaks and in dips. Those at the Fermi level are averaged over about 0.1 eV, so beside a steep edge they take in its tail.", "These states are calculated without spin–orbit coupling, which would split Au 5d."], "caution": "Some of these results are doubtful; see the notes after them.", "structure": {"cell": {"a": 5.729, "b": 11.467, "c": 4.017}, "sites": [["Ag", "2a", 0, 0, 0], ["Ag", "4g", 0.0189, 0.249, 0], ["Ag", "4h", 0.235, 0.8717, 0.5], ["Au", "2c", 0, 0.5, 0], ["Zn", "4h", 0.2326, 0.6209, 0.5]], "relaxed_in": "r²SCAN", "starting_structure": "a calculated one from the Alexandria database"}, "values": {"filled_shells": {"Ag 4d": {"electrons_per_atom": 9.9, "centre_eV": -5.06, "lower_mark_eV": -6.5, "upper_mark_eV": -3.7}, "Au 5d": {"electrons_per_atom": 9.8, "centre_eV": -4.79, "lower_mark_eV": -6.6, "upper_mark_eV": -3.3}, "Zn 3d": {"electrons_per_atom": 10.0, "centre_eV": -7.74, "lower_mark_eV": -7.9, "upper_mark_eV": -7.0}}, "states_at_the_fermi_level_per_eV_per_atom": 0.24, "mean_states_per_eV_per_atom_in_ranges_from_the_fermi_level": {"−1.5 to 0 eV": 0.24, "−0.3 to 0 eV": 0.27, "0 to 0.3 eV": 0.27, "0 to 1.5 eV": 0.26}, "shares_at_the_fermi_level_percent": {"Ag 4d": 10, "Au 5d": 3, "the rest": 86}, "states_at_the_fermi_level_per_eV_per_atom_of_its_element": {"Ag 4d": 0.04, "Au 5d": 0.062, "Zn 3d": 0.003}}, "ground_state": {"method": "r²SCAN", "program": "our DFT code", "energy_above_hull_meV_per_atom": 24, "magnetic_order": "none"}, "notes_on_the_results": {"notes": ["Within 1.5 eV of the Fermi level the density of states, per eV and atom and averaged over about 0.1 eV, is highest (0.29) at −0.30 eV. Within 1.5 eV of the Fermi level it is lowest (0.17) at −1.30 eV.", "The rest of the states lies in shells that aren't named, such as most elements' outer s, or in no orbital, as between the atoms. At the Fermi level it is so large that the named shells are a poor description. Most metals' empty p shells aren't projected on, so their neighbours' counts and shares take in part of that weight."]}, "run_times": {"this_property": ["Our DFT code, r²SCAN single point with density of states (16 atoms, 162 k-points, 1,152-point k-mesh for the density of states): 47 s on 16 vCPUs (AMD EPYC)."]}}